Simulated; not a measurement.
{"formula": "Ag2Al2Te3Se", "space_group": "C2", "property": "point defect", "of": {"defect": "Se vacancy"}, "method": {"name": "HSE06 supercell at one k-point, with the atoms held where r²SCAN+rVV10 left them after a search in PBEsol, and corrected for its size", "program": "VASP 6.6.1, with our DFT code for the band gap and the permittivities, and pydefect 0.10.1 for the correction", "known_error": "Seven anion vacancies' levels were 0.5 eV from measured ones on average."}, "notes": ["Charges from +2 to −2 were calculated, in a supercell of 48 atoms whose images lie 11.6 Å apart. There, at one mean-value k-point, away from Γ, VASP relaxed 13 defect structures with PBEsol, and then, with r²SCAN+rVV10, the best at each charge that the defect held. A relaxation stops, often at its first step in the second functional, once it is predicted to gain under 4 meV more in the first or 8 meV in the second, and that gain is counted. One that runs out of steps may have up to 50 meV left. The size correction (after Kumagai and Oba) uses a static permittivity of 9.1 to 9.4 by axis.", "Only the nearest neighbours are listed, so longer bonds may be left out.", "The remaining notes are on the crystal's structure and ground state.", "r²SCAN+rVV10 puts Cu's and Ag's filled d levels too high, so such a compound's gap is typically 0.6 to 1.1 eV too narrow, and can close.", "With spin–orbit coupling a gap in r²SCAN+rVV10 is usually too narrow, so it needn't be nearer the real one than the gap without."], "caution": "Some of these results are doubtful; see the notes after them.", "structure": {"cell": {"a": 13.175, "b": 6.289, "c": 6.218, "beta": 117.11}, "sites": [["Ag", "4c", 0.1188, 0, 0.8582], ["Al", "4c", 0.1205, 0.4774, 0.3822], ["Te", "2a", 0, 0.7102, 0], ["Te", "4c", 0.25, 0.7346, 0.7307], ["Se", "2b", 0, 0.27, 0.5]], "relaxed_in": "r²SCAN+rVV10", "starting_structure": "a calculated one from the Open Quantum Materials Database"}, "values": {"host_band_gap_eV": 2.07, "stable_charges": [2, 0, -1, -2], "transition_levels": [{"charges": "+2/0", "above_valence_band_eV": 0.4, "below_conduction_band_eV": 1.67}, {"charges": "0/-1", "above_valence_band_eV": 1.45, "below_conduction_band_eV": 0.61}, {"charges": "-1/-2", "above_valence_band_eV": 1.87, "below_conduction_band_eV": 0.2}]}, "ground_state": {"method": "r²SCAN+rVV10", "program": "our DFT code", "energy_above_hull_meV_per_atom": 15, "magnetic_order": "none"}, "notes_on_the_results": {"notes": ["VASP then ran HSE06 on five of the defect's structures and on the perfect cell, with the atoms held. Those are the states that were stable in r²SCAN or might become so, and the hybrid hasn't tested any other charge. The valence-band top is the perfect cell's highest level, moved by r²SCAN's step from its k-point to the true top, and the gap of 2.1 eV is HSE06's by our DFT code. These values leave out spin–orbit coupling, which narrows the ground state's gap by 0.13 eV.", "As the Fermi level rises through the gap, the defect's charge goes from +2 to 0, then −1, then −2. (+2/0) lies 0.40 eV above the valence-band top and 1.67 eV below the conduction-band bottom. It takes more than one electron at once (negative U), and there the charge +1 lies 0.86 eV higher. (0/−1) lies 1.45 eV above the valence-band top and 0.61 eV below the conduction-band bottom. (−1/−2) lies 1.87 eV above the valence-band top and 0.20 eV below the conduction-band bottom.", "Counting from the valence-band top, the study from r²SCAN+rVV10's energies, in the same gap, has (+2/0) at 0.20 eV; (0/−1) at 1.47 eV; (−1/−2) at 1.91 eV.", "At a charge of +2, one Al atom nearby moves 1.2 Å away from the site, and then has 3 Te at 2.51 to 2.57 Å and 1 Ag at 2.82 Å, while one other Al atom moves 1.2 Å away from the site. At a charge of 0, one Ag atom nearby moves 1.3 Å towards the site, and then has 1 Ag at 2.70 Å, 2 Al at 2.81 to 2.91 Å and 2 Te at 2.94 to 3.08 Å, while one other Ag atom moves 1.3 Å towards the site. At a charge of −1, with one unpaired electron and 70% of the atoms' spin on two Al, two Ag and two Te, one Ag atom nearby moves 1.4 Å towards the site, and then has 2 Al at 2.67 to 2.87 Å, 1 Ag at 2.69 Å and 2 Te at 2.95 to 3.20 Å, while one other Ag atom moves 1.3 Å towards the site. At a charge of −2, one Ag atom nearby moves 1.4 Å towards the site, and then has 1 Ag at 2.65 Å, 2 Al at 2.66 to 2.79 Å and 1 Te at 2.91 Å, while one other Ag atom moves 1.4 Å towards the site.", "That near the conduction-band bottom, and at so high a charge, (−1/−2) may not lie in the gap at all, given the error of the correction for the cell's size."]}, "run_times": {"this_property": ["Our DFT code, r²SCAN single point, 2 runs (8 atoms): 12 s (48 k-points) and 15 s (180 k-points) on 4 vCPUs (AMD EPYC).", "Our DFT code, r²SCAN single point with band energies, 3 runs (8 atoms): from 7 s (48 k-points, bands at 5 k-points) to 23 s (75 k-points, bands at 4 k-points) on 4 vCPUs, summing to 46 s.", "Our DFT code, HSE06 single point with band energies (8 atoms, 50 k-points, bands at 3 k-points): 1.7 min on 16 vCPUs (AMD EPYC).", "Our DFT code, r²SCAN DFPT Γ-point phonons, permittivity and Born charges with their ground state (8 atoms, 72 k-points, 6×6×6 k-mesh for the density and further k-points of its own for the field's response): 6 s on one H100 GPU.", "pydefect, finite-size charge corrections, 18 runs: 2 to 3 s each on 4 vCPUs (AMD EPYC), summing to 46 s.", "Its runs, timed or not, include those on the perfect crystal, and the semilocal search for the defect's structures."]}}